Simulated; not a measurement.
{"molecule": "MoCl2I", "what": "How dichloroiodomolybdenum ionises, takes up an electron and breaks into ions, in the gas", "formula": "Cl2IMo", "about": "Each species is calculated as one molecule in vacuum, in its lowest form found. Molecules are chosen to fill series, and some have never been made.", "series": ["The ions of MCl2I, in the gas", "The ions of MoCl2X, in the gas", "The ions of MoClₙI, in the gas", "The ions of MoCl₃₋ₙIₙ, in the gas", "Ions by the loss of Cl from MCl2I, in the gas", "Ions by the loss of Cl from MoCl2X, in the gas", "Ions by the loss of Cl from MoClₙI, in the gas", "Ions by the loss of I from MCl2I, in the gas", "Ions by the loss of X from MoCl2X, in the gas", "Ions by the loss of I from MoClₙI, in the gas"], "method": {"program": "PySCF 2.15.1, with density fitting. Our own code converges most of its orbitals, by direct minimisation, moves the atoms, and does some of its sums in a faster order.", "structures": "Relaxed in ωB97X-D3(BJ) and def2-TZVP (def2-SVP on C and H past 12 atoms), with core potentials beyond Kr, and with diffuse s and p functions for an anion. Differences of its forces gave the harmonic vibrations. Hirshfeld's charges and spins rest on spherical, spin-restricted Hartree–Fock atoms in their ground configurations, with fractional fillings.", "search": "A neutral's shapes, conformers and spins were searched with the learned potential OrbMol-v2, and then with DFT. Each ion was relaxed in its likely spins, first in def2-SVP, from the neutral's structure, from forms that the potential proposed and, with up to 8 atoms, from stretched and bent ones. It's the lowest form that any start reached, even if its bonds changed. Other isomers weren't searched for, and may lie lower.", "energies": "Differences of single points on those structures, with all electrons and scalar relativity (X2C), in x2c-TZVPPall with diffuse s, p and d functions (on H, x2c-TZVPall with a diffuse s). Each electronic state is the lowest found in ωB97X-D3(BJ), and the other methods start from it. Open shells are unrestricted, and so is a singlet where that was found to lower it. The main method is ωB97M-V, whose VV10 term is added after convergence, and B2GP-PLYP is a double hybrid. Each species has the spin that is lowest in ωB97M-V, unless all three other functionals put another lower. PBE0, and r²SCAN more so, tend to spread a hole or an extra electron too widely, which makes such ions too stable. An anion counts only if it holds its electron, in ωB97M-V and at its own structure, since the energy of one that doesn't depends on the basis.", "CCSD(T)": "On BHandHLYP's determinant of the same state, in x2c-QZVPPall with diffuse s to f functions (on H, x2c-TZVPPall with diffuse s and p). The empty orbitals are cut to the natural ones with fillings over about 10⁻⁴, and MP2 adds the rest. The valence is correlated, with the outer core of groups 1 to 12 and the filled d shell of groups 13 and 14. It isn't extrapolated to a complete basis.", "shared_terms": "Every method's value includes the same spin–orbit shift, from two-component X2C with Boettger's screening, in a split-valence basis, with 30% exact and 70% non-collinear Slater exchange, whose spin part is scaled where a transition metal's spin would otherwise change. In tests that scaling itself lowered a state by up to 0.14 eV (2% of an ionisation energy), and which states had it isn't recorded. The shift can also miss much of a degenerate level's lowering, which matters most in small radicals of heavy metals. Adiabatic values and thresholds are for 0 K, with the same unscaled zero-point energies. Vertical ones have none. An affinity is positive where the anion lies below the neutral.", "neutrals_whose_search_was_refined_in_PBE0-D3(BJ)_in_dft": ["MoCl2"]}, "checks_against_measurements": ["On 24 measured vertical ionisation energies of transition metals' compounds (d⁰ and d¹⁰ halides and oxides, metallocenes and two carbonyls), ωB97M-V is off by a mean of 0.22 eV (2.3%), which passes the limit of 5% that was set beforehand, as do its trends. It had no case like this one, so this counts as unchecked.", "On 23 measured adiabatic ionisation energies of transition metals' compounds (small oxides, carbonyls, Cp compounds and three monofluorides), ωB97M-V is off by a mean of 0.22 eV (2.9%), which passes the limit of 5% that was set beforehand, as do its trends. It had no case like this one, so this counts as unchecked.", "On 36 measured adiabatic electron affinities of transition metals' compounds (mostly oxides and carbonyls, with only two halides), ωB97M-V is off by a mean of 0.20 eV (9.8%), which passes the limit of 12% that was set beforehand, as do its trends. It had no case like this one, so this counts as unchecked.", "On 14 measured vertical detachment energies (two thirds of them of metal halides' closed-shell anions), ωB97M-V is off by a mean of 0.13 eV (2.7%), but that is too few to judge. It gave no value for 1 more. Its mean signed error is -2.0%, and its largest is 0.22 eV. Its differences between related molecules are 17% off, and 5 of the 5 that are clearly not zero have the right sign. The other methods' mean errors are PBE0-D3(BJ) 11.1% on 14, r²SCAN-D4 15.0% on 14, B2GP-PLYP-D3(BJ) 5.4% on 14, CCSD(T) 1.2% on 14.", "On 16 measured thresholds of dissociative ionisation (of halomethanes, three hydrides and three carbonyls), ωB97M-V is off by a mean of 0.25 eV (2.1%), which passes the limit of 3% that was set beforehand, as do its trends. It had no case like this one, so this counts as unchecked.", "Vertical affinities and the other thresholds have no check of their own."], "check_of_the_search": "120 of these molecules, of up to 25 atoms, were drawn at random and calculated again from other starts, with twice the search. Of 63 main-group ones, 59 kept their ionisation energies and adiabatic affinity within 0.05 eV (about 0.5% of an ionisation energy), and in 1 a value changed by over 0.2 eV or only one search found the ion. Of 57 with a transition metal, 54 kept their ionisation energies and adiabatic affinity within 0.05 eV (about 0.5% of an ionisation energy), and in none a value changed by over 0.2 eV or only one search found the ion.", "check_in_a_second_code": "Psi4 1.11 repeated ωB97M-V's single points for 56 small molecules drawn at random, from its own first guess and with no search for the electronic state. Of 99 adiabatic ionisation energies and affinities, 88 agree within 0.02 eV (about 0.2% of an ionisation energy, or 1% of an affinity), and 9 differ by over 0.1 eV. In 8 of those Psi4's total energies are the higher, as they would be if it stopped in a higher state. The median difference is 0.3 meV. ", "doubts": ["ωB97X-D3(BJ)'s bonds from iodine to heavy atoms are often 1 to 2% shorter than PBE0-D3(BJ)'s, and probably too short and stiff. We estimate that this lowers every method's vertical affinity and detachment energy by about 0.05 eV for each iodine, and by up to 0.3 eV (10 to 17%) in SnI4.", "Some of these results are doubtful; see the notes after them."], "ionisation": {"vertical_ionisation_energy": {"eV": {"ωB97M-V": 9.0, "PBE0-D3(BJ)": 8.79, "r²SCAN-D4": 8.53, "B2GP-PLYP-D3(BJ)": 8.74, "CCSD(T)": 8.72}, "agreement": "They agree on its sign, and span 0.47 eV (5% of ωB97M-V's).", "of_which_eV": {"spin–orbit": -0.05}}, "adiabatic_ionisation_energy": {"eV": {"ωB97M-V": 8.84, "PBE0-D3(BJ)": 8.67, "r²SCAN-D4": 8.48, "B2GP-PLYP-D3(BJ)": 8.49, "CCSD(T)": 8.64}, "agreement": "They agree on its sign, and span 0.36 eV (4% of ωB97M-V's).", "of_which_eV": {"zero-point": 0.01, "spin–orbit": -0.03}}, "the_ion's_relaxation_from_the_neutral's_structure_in_ωB97M-V_eV": -0.2, "the_orbital_that_is_emptied_in_ωB97M-V": {"percent_on": {"Mo 4d": 54, "I 5p": 38, "Cl 3p": 7}, "rms_radius_Å": 1.9, "without_that_electron_it_is_a": "triplet"}}, "attachment": {"vertical_electron_affinity": {"eV": {"ωB97M-V": 2.07, "PBE0-D3(BJ)": 1.99, "r²SCAN-D4": 1.88, "B2GP-PLYP-D3(BJ)": 1.91, "CCSD(T)": 2.01}, "agreement": "They agree on its sign, and span 0.19 eV (9% of ωB97M-V's).", "of_which_eV": {"spin–orbit": -0.02}}, "adiabatic_electron_affinity": {"eV": {"ωB97M-V": 2.74, "PBE0-D3(BJ)": 2.58, "r²SCAN-D4": 2.48, "B2GP-PLYP-D3(BJ)": 2.55, "CCSD(T)": 2.66}, "agreement": "They agree on its sign, and span 0.26 eV (9% of ωB97M-V's).", "of_which_eV": {"zero-point": 0.02, "spin–orbit": -0.02}}, "anion's_vertical_detachment_energy": {"eV": {"ωB97M-V": 3.23, "PBE0-D3(BJ)": 3.08, "r²SCAN-D4": 2.94, "B2GP-PLYP-D3(BJ)": 3.03, "CCSD(T)": 3.11}, "agreement": "They agree on its sign, and span 0.29 eV (9% of ωB97M-V's).", "of_which_eV": {"spin–orbit": -0.03}}, "the_ion's_relaxation_from_the_neutral's_structure_in_ωB97M-V_eV": -0.65, "the_extra_electron's_orbital_in_the_relaxed_anion_in_ωB97M-V": {"percent_on": {"Mo 4d": 64, "Cl 3p": 20, "I 5p": 12}, "rms_radius_Å": 1.9, "without_that_electron_it_is_a": "quartet"}}, "breaking": {"a_threshold_is": "The least energy that an electron has to bring, for two parts at rest in their lowest forms. An ion can appear later than that, since no barrier or rate of breaking is calculated, and attachment happens only at the molecule's resonances, which aren't calculated either. A negative threshold means that the step gives out energy. To break a bond into neutrals or an ion pair, an electron usually has to excite the molecule first, which can take several eV more than the energy given. Only the breaks that are listed were calculated, and another, such as one within a ligand or the loss of H2 or HX, may need less.", "breaks": [{"parts": [{"species": "MoClI", "name": "chloroiodomolybdenum", "spins": {"MoClI": "quintet", "MoClI⁺": "quartet", "MoClI⁻": "sextet"}, "in_ωB97M-V_eV": {"adiabatic ionisation energy": 8.49, "adiabatic electron affinity": 2.64}}, {"species": "Cl", "name": "chlorine atom", "spins": {"Cl": "doublet", "Cl⁺": "triplet", "Cl⁻": "singlet"}, "in_ωB97M-V_eV": {"adiabatic ionisation energy": 12.99, "adiabatic electron affinity": 3.59}}], "thresholds": [{"bond dissociation energy at 0 K": "MoCl2I → MoClI + Cl", "eV": {"ωB97M-V": 3.87, "PBE0-D3(BJ)": 3.91, "r²SCAN-D4": 4.01, "B2GP-PLYP-D3(BJ)": 3.97, "CCSD(T)": 3.89}, "agreement": "They agree on its sign, and span 0.14 eV (4% of ωB97M-V's).", "of_which_eV": {"zero-point": -0.04, "spin–orbit": -0.04}}, {"dissociative ionisation": "e⁻ + MoCl2I → MoClI⁺ + Cl + 2 e⁻", "eV": {"ωB97M-V": 12.37, "PBE0-D3(BJ)": 12.26, "r²SCAN-D4": 12.24, "B2GP-PLYP-D3(BJ)": 12.21, "CCSD(T)": 12.21}, "agreement": "They agree on its sign, and span 0.16 eV (1% of ωB97M-V's).", "of_which_eV": {"zero-point": -0.03, "spin–orbit": -0.07}, "dissociation_energy_of_MoCl2I⁺_into_these_in_ωB97M-V_eV": 3.53}, {"dissociative ionisation": "e⁻ + MoCl2I → MoClI + Cl⁺ + 2 e⁻", "eV": {"ωB97M-V": 16.86, "PBE0-D3(BJ)": 16.88, "r²SCAN-D4": 17.03, "B2GP-PLYP-D3(BJ)": 16.86, "CCSD(T)": 16.79}, "agreement": "They agree on its sign, and span 0.24 eV (1% of ωB97M-V's).", "of_which_eV": {"zero-point": -0.04, "spin–orbit": -0.01}, "dissociation_energy_of_MoCl2I⁺_into_these_in_ωB97M-V_eV": 8.02}, {"dissociative attachment": "e⁻ + MoCl2I → MoClI⁻ + Cl", "eV": {"ωB97M-V": 1.23, "PBE0-D3(BJ)": 1.28, "r²SCAN-D4": 1.43, "B2GP-PLYP-D3(BJ)": 1.38, "CCSD(T)": 1.2}, "agreement": "They agree on its sign, and span 0.23 eV (19% of ωB97M-V's).", "of_which_eV": {"zero-point": -0.05, "spin–orbit": -0.02}, "dissociation_energy_of_MoCl2I⁻_into_these_in_ωB97M-V_eV": 3.98}, {"dissociative attachment": "e⁻ + MoCl2I → MoClI + Cl⁻", "eV": {"ωB97M-V": 0.29, "PBE0-D3(BJ)": 0.39, "r²SCAN-D4": 0.44, "B2GP-PLYP-D3(BJ)": 0.47, "CCSD(T)": 0.37}, "agreement": "They agree on its sign, and span 0.18 eV (62% of ωB97M-V's).", "of_which_eV": {"zero-point": -0.04, "spin–orbit": 0.0}, "dissociation_energy_of_MoCl2I⁻_into_these_in_ωB97M-V_eV": 3.03}, {"ion pair": "e⁻ + MoCl2I → MoClI⁺ + Cl⁻ + e⁻", "eV": {"ωB97M-V": 8.78, "PBE0-D3(BJ)": 8.74, "r²SCAN-D4": 8.67, "B2GP-PLYP-D3(BJ)": 8.7, "CCSD(T)": 8.69}, "agreement": "They agree on its sign, and span 0.11 eV (1% of ωB97M-V's).", "of_which_eV": {"zero-point": -0.03, "spin–orbit": -0.03}}]}, {"parts": [{"species": "MoCl2", "name": "molybdenum dichloride", "spins": {"MoCl2": "quintet", "MoCl2⁺": "quartet", "MoCl2⁻": "sextet"}, "in_ωB97M-V_eV": {"adiabatic ionisation energy": 8.69, "adiabatic electron affinity": 2.35}}, {"species": "I", "name": "iodine atom", "spins": {"I": "doublet", "I⁺": "triplet", "I⁻": "singlet"}, "in_ωB97M-V_eV": {"adiabatic ionisation energy": 10.32, "adiabatic electron affinity": 2.92}}], "thresholds": [{"bond dissociation energy at 0 K": "MoCl2I → MoCl2 + I", "eV": {"ωB97M-V": 2.49, "PBE0-D3(BJ)": 2.67, "r²SCAN-D4": 2.72, "B2GP-PLYP-D3(BJ)": 2.78, "CCSD(T)": 2.61}, "agreement": "They agree on its sign, and span 0.29 eV (12% of ωB97M-V's).", "of_which_eV": {"zero-point": -0.03, "spin–orbit": -0.27}}, {"dissociative ionisation": "e⁻ + MoCl2I → MoCl2⁺ + I + 2 e⁻", "eV": {"ωB97M-V": 11.19, "PBE0-D3(BJ)": 11.3, "r²SCAN-D4": 11.25, "B2GP-PLYP-D3(BJ)": 11.33, "CCSD(T)": 11.23}, "agreement": "They agree on its sign, and span 0.14 eV (1% of ωB97M-V's).", "of_which_eV": {"zero-point": -0.02, "spin–orbit": -0.28}, "dissociation_energy_of_MoCl2I⁺_into_these_in_ωB97M-V_eV": 2.35}, {"dissociative ionisation": "e⁻ + MoCl2I → MoCl2 + I⁺ + 2 e⁻", "eV": {"ωB97M-V": 12.82, "PBE0-D3(BJ)": 13.03, "r²SCAN-D4": 13.11, "B2GP-PLYP-D3(BJ)": 13.04, "CCSD(T)": 12.86}, "agreement": "They agree on its sign, and span 0.29 eV (2% of ωB97M-V's).", "of_which_eV": {"zero-point": -0.03, "spin–orbit": -0.48}, "dissociation_energy_of_MoCl2I⁺_into_these_in_ωB97M-V_eV": 3.98}, {"dissociative attachment": "e⁻ + MoCl2I → MoCl2⁻ + I", "eV": {"ωB97M-V": 0.14, "PBE0-D3(BJ)": 0.29, "r²SCAN-D4": 0.39, "B2GP-PLYP-D3(BJ)": 0.41, "CCSD(T)": 0.16}, "agreement": "They agree on its sign, and span 0.27 eV (193% of ωB97M-V's).", "of_which_eV": {"zero-point": -0.04, "spin–orbit": -0.27}, "dissociation_energy_of_MoCl2I⁻_into_these_in_ωB97M-V_eV": 2.88}, {"dissociative attachment": "e⁻ + MoCl2I → MoCl2 + I⁻", "eV": {"ωB97M-V": -0.43, "PBE0-D3(BJ)": -0.3, "r²SCAN-D4": -0.28, "B2GP-PLYP-D3(BJ)": -0.14, "CCSD(T)": -0.33}, "agreement": "They agree on its sign, and span 0.29 eV (67% of ωB97M-V's).", "of_which_eV": {"zero-point": -0.03, "spin–orbit": 0.03}, "dissociation_energy_of_MoCl2I⁻_into_these_in_ωB97M-V_eV": 2.31}, {"ion pair": "e⁻ + MoCl2I → MoCl2⁺ + I⁻ + e⁻", "eV": {"ωB97M-V": 8.26, "PBE0-D3(BJ)": 8.34, "r²SCAN-D4": 8.24, "B2GP-PLYP-D3(BJ)": 8.42, "CCSD(T)": 8.29}, "agreement": "They agree on its sign, and span 0.18 eV (2% of ωB97M-V's).", "of_which_eV": {"zero-point": -0.02, "spin–orbit": 0.02}}]}], "notes": ["In ωB97M-V the lowest dissociative ionisation here is e⁻ + MoCl2I → MoCl2⁺ + I + 2 e⁻, at 11.19 eV. It's the lowest in the other methods too.", "In ωB97M-V the lowest dissociative attachment here is e⁻ + MoCl2I → MoCl2 + I⁻, at -0.43 eV. It's the lowest in the other methods too."]}, "structures": [{"species": "MoCl2I", "spin": "quartet", "⟨S²⟩_in_ωB97M-V": 3.77, "spins_relaxed": ["doublet", "quartet"], "starts_relaxed": {"by the learned potential": 22, "by DFT": 10}, "in_ωB97X-D3(BJ)": {"parts": [{"part": "Mo", "count": 1, "Hirshfeld_charge_e": 0.49, "Hirshfeld_spin": 2.7}, {"part": "Cl", "count": 2, "distances_Å": {"Mo–Cl": 2.235}, "Hirshfeld_charge_e": -0.18, "Hirshfeld_spin": 0.1}, {"part": "I", "count": 1, "distances_Å": {"Mo–I": 2.554}, "Hirshfeld_charge_e": -0.12, "Hirshfeld_spin": 0.1}], "angles_degrees": {"Cl–Mo–Cl": [122], "Cl–Mo–I": [119]}, "zero_point_energy_eV": 0.084, "harmonic_wavenumbers_cm⁻¹": "56 73 92 256 422 454", "atoms_Å": "Mo 0.000 0.000 0.000; Cl -0.408 1.050 -1.930; Cl -1.577 -0.221 1.569; I 2.326 -0.968 0.423"}}, {"species": "MoCl2I⁺", "spin": "triplet", "⟨S²⟩_in_ωB97M-V": 2.02, "spins_relaxed": ["singlet", "triplet", "quintet"], "electronic_energies_of_other_low_spins_over_this_one_eV": {"singlet": {"ωB97M-V": 0.25, "PBE0-D3(BJ)": 0.29, "r²SCAN-D4": 0.22, "B2GP-PLYP-D3(BJ)": 0.25, "note": "This is a mixture of spins (⟨S²⟩ is 0.81 in ωB97M-V), so the pure singlet's gap may differ much. It's probably about twice as large."}}, "starts_relaxed": {"by the learned potential": 60, "by DFT": 18}, "in_ωB97X-D3(BJ)": {"parts": [{"part": "Mo", "count": 1, "Hirshfeld_charge_e": 0.73, "Hirshfeld_spin": 1.79}, {"part": "Cl", "count": 2, "distances_Å": {"Mo–Cl": 2.155}, "Hirshfeld_charge_e": 0.04, "Hirshfeld_spin": 0.02}, {"part": "I", "count": 1, "distances_Å": {"Mo–I": 2.476}, "Hirshfeld_charge_e": 0.18, "Hirshfeld_spin": 0.17}], "angles_degrees": {"Cl–Mo–Cl": [133], "Cl–Mo–I": [114]}, "zero_point_energy_eV": 0.092, "harmonic_wavenumbers_cm⁻¹": "13 72 108 300 476 508", "atoms_Å": "Mo 0.000 0.000 0.000; Cl -0.136 1.022 -1.892; Cl -1.408 -0.304 1.603; I 2.243 -0.945 0.459"}}, {"species": "MoCl2I⁻", "spin": "quintet", "⟨S²⟩_in_ωB97M-V": 6.02, "spins_relaxed": ["singlet", "triplet", "quintet"], "starts_relaxed": {"by the learned potential": 44, "by DFT": 18}, "in_ωB97X-D3(BJ)": {"parts": [{"part": "Mo", "count": 1, "Hirshfeld_charge_e": 0.26, "Hirshfeld_spin": 3.57}, {"part": "Cl", "count": 2, "distances_Å": {"Mo–Cl": 2.392}, "Hirshfeld_charge_e": -0.43, "Hirshfeld_spin": 0.14}, {"part": "I", "count": 1, "distances_Å": {"Mo–I": 2.66}, "Hirshfeld_charge_e": -0.4, "Hirshfeld_spin": 0.15}], "angles_degrees": {"Cl–Mo–Cl": [147], "Cl–Mo–I": [106, 107]}, "zero_point_energy_eV": 0.064, "harmonic_wavenumbers_cm⁻¹": "22 74 84 217 304 334", "atoms_Å": "Mo 0.000 0.000 0.000; Cl 0.059 0.956 -2.192; Cl -1.323 -0.571 1.911; I 2.489 -0.772 0.532"}}], "notes_on_the_results": {"doubts": ["The spin–orbit shift, which is only rough for a transition metal's ions, is 0.48 eV for e⁻ + MoCl2I → MoCl2 + I⁺ + 2 e⁻.", "In the reference determinant of B2GP-PLYP-D3(BJ), MoCl2I⁺ at the neutral's structure is a mixture of spins (⟨S²⟩ is 2.39, against 2.00 for a pure triplet), which makes B2GP-PLYP-D3(BJ) less sure."]}, "run_times": ["search over shapes, conformers and spins, with the learned potential OrbMol-v2, 2 runs (3 to 4 atoms): 9 to 12 s each on 4 vCPUs (AMD EPYC, Intel Xeon).", "ωB97X-D3(BJ) relaxations of a neutral species, with its vibrations, and its single points in four functionals and with spin–orbit coupling, and its ions at that structure, its Hartree–Fock orbitals and its dipole in small fields, in PySCF (4 atoms): 902 s on 8 vCPUs (AMD EPYC).", "CCSD(T) in a quadruple-zeta basis, in PySCF, 6 runs (4 atoms): 544 to 1,178 s each on 16 vCPUs (AMD EPYC, Intel Xeon).", "search over the ions' shapes, conformers and spins, with the learned potential OrbMol-v2, 3 runs (3 to 4 atoms): 19 to 30 s each on 4 vCPUs (AMD EPYC, Intel Xeon).", "ωB97X-D3(BJ) relaxations of a cation, with its vibrations, and its single points in four functionals and with spin–orbit coupling, in PySCF (4 atoms): 744 s on 8 vCPUs (AMD EPYC).", "ωB97X-D3(BJ) relaxations of an anion, with its vibrations, and its single points in four functionals and with spin–orbit coupling, in PySCF (4 atoms): 975 s on 8 vCPUs (AMD EPYC).", "ωB97X-D3(BJ) relaxations of a neutral species, with its vibrations, and its single points in four functionals and with spin–orbit coupling, and its ions at that structure, its Hartree–Fock orbitals and its dipole in small fields, in PySCF, 4 runs (1 to 3 atoms): 20 to 818 s each on 4 vCPUs (AMD EPYC, Intel Xeon).", "CCSD(T) in a quadruple-zeta basis, in PySCF, 12 runs (3 atoms): 211 to 510 s each on 8 vCPUs (AMD EPYC, Intel Xeon).", "ωB97X-D3(BJ) relaxations of a cation, with its vibrations, and its single points in four functionals and with spin–orbit coupling, in PySCF, 4 runs (1 to 3 atoms): 14 to 635 s each on 4 vCPUs (AMD EPYC, Intel Xeon).", "ωB97X-D3(BJ) relaxations of an anion, with its vibrations, and its single points in four functionals and with spin–orbit coupling, in PySCF, 4 runs (1 to 3 atoms): 13 to 614 s each on 4 vCPUs (AMD EPYC, Intel Xeon).", "CCSD(T) in a quadruple-zeta basis, in PySCF, 6 runs (1 atoms): 6 to 45 s each on 4 vCPUs (AMD EPYC)."]}